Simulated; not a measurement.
{"formula": "ZnInAsTe", "space_group": "R3m", "property": "point defect", "of": {"defect": "Eu on In's site"}, "method": {"name": "r²SCAN+rVV10 supercell at one k-point, searched from several starting structures in PBEsol, corrected for its size, and set against HSE06's band edges", "program": "VASP 6.6.1, with our DFT code for the band edges and the permittivity, and pydefect 0.10.1 for the correction", "known_error": "Levels of a 4f shell weren't checked against measurement, but in r²SCAN Eu's lay 1.1 and 2.9 eV nearer the valence band, in two crystals, than an empirical model of spectra puts them; formation energies were 0.5 eV off for Schottky and Frenkel pairs, nearly all in halides, and a like calculation of neutral oxygen vacancies was 0.8 eV off."}, "notes": ["Charges from 0 to −2 were calculated, in a supercell of 48 atoms whose images lie 11.4 Å apart. There, at one mean-value k-point, away from Γ, VASP relaxed eleven defect structures with PBEsol, and then, with r²SCAN+rVV10, the best at each charge that the defect held. A relaxation stops, often at its first step in the second functional, once it is predicted to gain under 4 meV more in the first or 8 meV in the second, and that gain is counted. One that runs out of steps may have up to 50 meV left. The size correction (after Kumagai and Oba) uses a static permittivity of 12.9.", "Each charge's spin was set by Hund's rule. An electron that might trap itself beside it wasn't sought. Only the nearest neighbours are listed, so longer bonds may be left out.", "The remaining notes are on the crystal's structure and ground state.", "Without spin–orbit coupling, a narrow gap in r²SCAN+rVV10 of a compound of Sb, Te, Hg or Tl can be too wide as well as too narrow.", "With spin–orbit coupling a gap in r²SCAN+rVV10 is usually too narrow, so it needn't be nearer the real one than the gap without."], "caution": "Some of these results are doubtful; see the notes after them.", "values": {"host_band_gap_eV": 1.01, "stable_charges": [0, -1], "further_charges_may_be_stable": true, "transition_levels": [{"charges": "0/-1", "above_valence_band_eV": 0.74, "below_conduction_band_eV": 0.28}], "formation_energy_with_fermi_level_at_valence_band_top_eV": {"0": 2.34, "-1": 3.07}, "formation_energy_with_fermi_level_in_mid_gap_eV": 2.34, "growth_for_these_energies": {"favours_the_defect": "most", "chemical_potentials_from_elements_at_0_K_eV": {"Eu": -3.2, "In": -0.58}, "in_equilibrium_with": ["the phases into which the crystal would decompose, in its place", "solid InAs from the Materials Project", "solid ZnTe from the Materials Project", "solid ZnAs₂ from the Materials Project", "solid EuTe from the Materials Project", "solid EuZn₂As₂ from the Materials Project"]}, "unpaired_electrons": {"0": 6, "-1": 7}, "capture_of_a_carrier": {"charge_before": -1, "captures": "hole", "zero_phonon_line_eV": 0.74, "relaxation_energy_eV": 0.07, "mean_phonon_energy_meV": null, "huang_rhys_factor": null, "classical_barrier_to_nonradiative_capture_eV": null, "emission_peak_if_radiative_eV": 0.66, "emission_width_at_300_K_eV": 0.15}}, "structure": {"cell": {"a": 4.303, "c": 21.095}, "sites": [["Zn", "3a", 0, 0, 0], ["In", "3a", 0, 0, 0.4875], ["As", "3a", 0, 0, 0.1149], ["Te", "3a", 0, 0, 0.6227]], "relaxed_in": "r²SCAN+rVV10", "starting_structure": "a calculated one, made by putting other elements into a structure from the Materials Project or the Crystallography Open Database and relaxing it with the learned potential PET-OMat"}, "ground_state": {"method": "r²SCAN+rVV10", "program": "our DFT code", "energy_above_hull_meV_per_atom": 10, "magnetic_order": "none"}, "notes_on_the_results": {"notes": ["Aligned by the mean electrostatic potential, HSE06's valence-band top lies 0.20 eV below r²SCAN+rVV10's, and its conduction-band bottom 0.16 eV above r²SCAN+rVV10's, whose gap is 0.66 eV with the supercell's settings. These values leave out spin–orbit coupling, which narrows the ground state's gap by 0.19 eV. Unless it is said below, a deep level stays put while those edges move, so its depth changes by that edge's shift.", "At a charge of 0, with six unpaired electrons and 93% of the atoms' spin on one Eu, it has 3 As at 2.83 to 2.92 Å and 1 Te at 2.97 Å, where In had 3 As at 2.62 Å and 1 Te at 2.85 Å, and lies 0.7 Å off the site. At a charge of −1, with seven unpaired electrons and 99% of the atoms' spin on one Eu, it has 3 As at 2.84 to 2.90 Å and 1 Te at 3.02 Å, where In had 3 As at 2.62 Å and 1 Te at 2.85 Å, and lies 0.6 Å off the site.", "These energies put the crystal 10 meV per atom above its competing phases of other formulas, which is within the functional's error, so it is taken as level with them, which narrows the chemical potentials' range or fixes them.", "At a charge of −1 the defect can capture a hole from the valence-band top, which frees 0.74 eV. The atoms then move, by 2.6 amu^½ Å in mass-weighted distance, and give 0.07 eV to phonons, so the emission peaks at 0.66 eV. Of that relaxation, 0.03 eV is the correction for the cell's size, mostly for the ions' polarisation beyond it. The motion and its forces are only those within the cell. They relax too little within the cell for the phonons' energy to be told from noise, but by a classical estimate the band is 0.15 eV wide at half its height at 300 K. As it came, that energy is 14 meV, for a Huang–Rhys factor of 5.3, which is only for information. The two states' parabolas cross 1.5 eV up, which is the classical barrier to capture without light. Any error in HSE06's gap passes into these energies. This isn't the light of a transition within Eu's own d or f shells, which wasn't calculated. With so little relaxation the barrier can't be told from noise either. In our tests in GaN, this method's emission peaks were 0.15 to 0.9 eV too low.", "Where Eu has a partly filled d or f shell, its levels are less sure, since r²SCAN misplaces such a shell. Spin–orbit coupling is left out, though it is strong in the f shell of Eu. No run was made at a positive charge, since the search stops where PBEsol shows no level of the defect's own for more holes, so such a state isn't ruled out."]}, "run_times": {"this_property": ["Our DFT code, r²SCAN single point, 2 runs (4 atoms): 5 s (108 k-points) and 6 s (392 k-points) on 4 vCPUs.", "Our DFT code, r²SCAN single point with band energies, 5 runs (4 atoms, 196 k-points): from 7 s (bands at 4 k-points) to 19 s (bands at 150 k-points) on 4 vCPUs, summing to 52 s.", "Our DFT code, HSE06 single point with band energies (4 atoms, 196 k-points, bands at 2 k-points): 53 s on 16 vCPUs (AMD EPYC).", "Our DFT code, r²SCAN DFPT Γ-point phonons, permittivity and Born charges with their ground state (4 atoms, 392 k-points, further k-points of its own for the field's response): 73 s on 16 vCPUs (AMD EPYC).", "pydefect, finite-size charge corrections, 11 runs: 1 to 3 s each on 4 vCPUs (AMD EPYC), summing to 23 s.", "Its runs, timed or not, include those on the perfect crystal, and any on an element, but not those behind its hull of competing phases."]}}